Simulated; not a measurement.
{"formula": "Al2TeO6", "space_group": "P4_2/mnm", "property": "refractive index and optical absorption", "method": {"name": "r²SCAN by independent particles, moved to HSE06's gap, without excitons, local fields, phonons or spin–orbit coupling", "program": "dft", "known_error": "In our tests on 54 crystals with direct gaps over 1.2 eV, it missed the refractive index measured below the gap by 3% on average, while Abbe numbers were about a quarter too high, and absorption near the edge was often only half the measured."}, "notes": ["If p, d or f levels of Te form a band edge, spin–orbit coupling mixes them, which can brighten a weak or forbidden transition, though not one that parity forbids, and can shrink the spread between polarisations.", "The remaining notes are on the crystal's structure and ground state.", "The gap in r²SCAN is typically 20 to 30% too narrow, by our tests."], "values": {"refractive_index_at_long_wavelengths": 1.84, "electronic_permittivity": 3.38, "refractive_index_at_589_nm": 1.86, "refractive_index_at_589_nm_by_polarisation": {"across c": 1.84, "along c": 1.91}, "birefringence_at_long_wavelengths": 0.078, "birefringence_at_589_nm": 0.078, "abbe_number": 53, "onset_of_direct_absorption_at_1_per_μm_eV": 5.08, "onset_above_band_gap_eV": 0.85, "onset_of_direct_absorption_at_10_per_μm_eV": 5.87, "direct_absorption_at_589_nm_per_μm": 0, "efficiency_of_an_ideal_solar_cell_0.5_μm_thick_by_direct_absorption_percent": 0.0}, "structure": {"cell": {"a": 4.455, "c": 8.724}, "sites": [["Al", "4e", 0, 0, 0.335], ["Te", "2a", 0, 0, 0], ["O", "4f", 0.3066, 0.3066, 0], ["O", "8j", 0.3038, 0.3038, 0.332]], "relaxed_in": "r²SCAN", "starting_structure": "a guess, made by putting other elements into another crystal's structure, and relaxing or resizing it with learned potentials"}, "ground_state": {"method": "r²SCAN", "program": "dft", "energy_above_hull_meV_per_atom": 0, "magnetic_order": "none"}, "notes_on_the_results": {"notes": ["Every transition is moved up by 1.18 eV, which makes the least direct gap 4.23 eV, as in HSE06. That is also its band gap.", "The transition across r²SCAN's least direct gap, at Γ, is forbidden or nearly so: its Kane energy 2|p|²/m is under 0.01 eV. The first transition at that point whose mean Kane energy is 1 eV or more lies 0.84 eV higher.", "Direct absorption that is under 1 per μm, but can still matter in a thick piece, begins at the least direct gap of 4.23 eV.", "Some polarisation reaches 1 per μm at 5.07 eV, and at 5.71 eV all of them do, a spread of 0.64 eV. By axis, it is first reached at 5.07 eV across c and 5.71 eV along c.", "Up to 11 eV, the mean ε₂, smoothed, has peaks of 1.8 at 6.5 eV and 1.6 at 8.5 eV.", "The onsets share the error of HSE06's gap. In our tests on crystals other than halides to which it gave 4 to 6 eV, HSE06 missed 14 measured band gaps by 0.4 eV on average, nearly always too narrow, and 28 edges of absorption by as much, either way."]}, "run_times": {"this_property": ["HSE06 single point with band energies (18 atoms, 75 k-points, bands at 2 k-points): 22 s on 16 vCPUs (AMD EPYC).", "r²SCAN single point with independent-particle optics, 2 runs (18 atoms, 100 k-points): 7 s (1 k-point for the optics, 26 empty bands) and 1.7 min (44 empty bands) on 4 vCPUs (AMD EPYC).", "Together these used 13 vCPU-minutes."]}}